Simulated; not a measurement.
{"material": "amorphous SiO₂/largely crystalline HfO₂ with an oxide layer of 75% Ba and 25% Ag", "family": "dipole layers between amorphous silica and largely crystalline hafnia", "design": {"dopant": "Ba", "codopant": "Ag", "share": 25}, "added_cations_1e14_per_cm2": {"Ag": 1.81, "Ba": 5.44}, "method": "Learned potentials made this structure. NEP89 quenched the two films, and PET-MAD relaxed them, and then, with every mass set to 25 u, melted the middle of the stack at 5000 K, held it at 3200 K for 4.5 ps, cooled it to 1400 K in 9 ps and then to 100 K, and relaxed it. r²SCAN at 500 eV (PAW, Γ point, dipole correction) then relaxed it for up to 12 steps, towards 0.12 eV/Å. Atoms tagged 0 stayed where the potentials put them, and those tagged 2 moved as one body. The undoped stacks' and crystalline oxides' values were calculated beforehand in the DFT code, with the same PAW files. A threshold shift is the vacuum step of a blank, which is the same stack with a layer of HfO₂, less this stack's.", "check_against_measurements": "This method missed its check: for six elements, differences between mean shifts were 0.32 V off, where 0.25 was allowed and predicting no change gives 0.44. That supports a large change's direction, and not its size. The other quantities are unchecked. No measured shift was compared for Ag. No measured shift was compared for Ba.", "limits": "There is no silicon channel, gate metal or fixed charge, and the layer was put at the interface by hand. The potentials have no explicit long-range electrostatics. PET-MAD's energies favour large dipoles more than r²SCAN's do, so it probably exaggerates differences between layers. The slab's free faces can set its gap. The melt's height is fixed by an assumed volume for each oxide, which the added thickness mostly repeats.", "note": "This is one small glass. Its step scatters from glass to glass by 0.6 to 1.2 V, depending on the layer, so only the mean of many is a prediction. A state's shares are as the DFT code divides it among the atoms, and another division would give other shares.", "zero_of_the_shifts": "The blank only adds HfO₂ to HfO₂, which should shift nothing, yet its vacuum step lies 0.26 ± 0.05 V from that of the stack with no layer, for an unknown cause. So the zero of these shifts is unsure by about that much, and those from the blank were mostly more negative than the measured ones.", "threshold_shift_of_all_cells_V": {"mean": -1.365, "standard_error": 0.095, "cells": 126, "mean_from_the_stack_with_no_layer": -1.102}, "r2SCAN": {"vacuum_step_hafnia_less_silica_eV": -1.305, "slab_gap_eV": 3.128, "highest_filled_state_shares": {"O": 0.41, "Si": 0.01, "Hf": 0.02, "Ag": 0.55, "Ba": 0.01}, "lowest_empty_state_shares": {"O": 0.48, "Si": 0.01, "Hf": 0.06, "Ag": 0.25, "Ba": 0.19}, "threshold_shift_V": 0.016, "largest_force_left_eV_per_angstrom": 0.326, "dopants": {"Ag": {"effective_coordination_number": 2.21, "oxygen_bond_angstrom": 2.171, "share_of_its_oxygens_on_Si": 0.33, "share_of_its_oxygens_on_Hf": 0.67}, "Ba": {"effective_coordination_number": 4.92, "oxygen_bond_angstrom": 2.657, "share_of_its_oxygens_on_Si": 0.4, "share_of_its_oxygens_on_Hf": 0.6}}, "Si_O_Si_bridges": 45, "oxygens_on_one_Si": 6, "O_O_bonds": 0}, "structure_from_the_learned_potentials": {"cell_angstrom": [10.5, 10.5, 29.0], "elements": "O O O Si O Si Si Si Si O O O Si O O Si O O Si O Si O O Si O Si O Si O Si O O O O O Si O O Si O Si O O O O O O Si O O O O O O O Si O Si Si Si Si O Si O O O O O Si O O O O Hf O Hf Hf O O O O O O O O O Hf Hf O O O Hf O Hf O O O O Hf O Hf O O O Hf O Hf Hf O O O O Hf Hf Hf O Hf Hf O Hf O O O Hf Hf Hf O O O Hf O Hf O O O O O O O O Hf O O O Ag O O Ba O O O Ba Ba O Ba Ag O Ba Ba", "tags": "101001111001011111000011000010001111110101010010000100011110101101010100221221221222211121211122222122112111212212211112111122121221112121111222111111111111111", "positions_angstrom": [[3.16, 5.537, 9.785], [8.64, 5.703, 7.372], [2.006, 9.773, 9.028], [5.654, 4.928, 6.563], [6.681, 10.021, 8.672], [5.376, 0.421, 8.578], [0.705, 4.034, 11.915], [4.04, 6.623, 10.649], [1.798, 4.915, 9.113], [6.353, 4.644, 8.009], [8.553, 8.902, 7.254], [1.051, 4.156, 10.318], [1.719, 0.686, 8.354], [9.105, 1.76, 11.033], [7.646, 5.946, 11.635], [10.085, 0.69, 10.318], [4.363, 9.708, 8.12], [0.328, 10.465, 11.593], [2.967, 1.622, 5.784], [2.766, 3.223, 5.473], [8.082, 9.222, 8.752], [2.188, 3.916, 7.842], [7.869, 7.832, 9.604], [1.487, 0.883, 12.326], [8.873, 7.211, 5.225], [7.969, 4.474, 8.219], [9.904, 9.843, 5.213], [2.728, 4.519, 6.427], [9.632, 4.34, 12.077], [0.227, 0.651, 5.754], [0.451, 7.987, 6.595], [4.494, 1.259, 5.291], [7.314, 3.251, 12.006], [9.229, 10.106, 9.491], [8.364, 4.371, 9.746], [3.217, 8.763, 8.75], [0.825, 1.444, 9.534], [5.602, 6.608, 10.199], [8.563, 2.838, 5.831], [1.672, 0.21, 13.761], [8.208, 5.837, 5.802], [4.955, 1.04, 10.015], [2.876, 1.287, 7.378], [8.699, 1.854, 13.833], [8.455, 3.114, 7.445], [5.592, 3.574, 5.697], [1.114, 2.514, 12.49], [9.53, 8.482, 6.041], [0.432, 0.506, 7.37], [6.58, 5.996, 5.754], [1.726, 0.815, 5.092], [3.492, 8.106, 10.204], [4.114, 5.325, 6.688], [0.811, 6.047, 8.381], [7.326, 1.817, 5.416], [6.986, 7.193, 10.812], [4.803, 9.983, 12.239], [4.38, 0.941, 11.559], [6.341, 9.661, 12.712], [1.43, 6.865, 7.129], [8.104, 1.806, 12.353], [1.761, 5.754, 5.978], [8.206, 4.449, 11.35], [1.445, 5.108, 12.839], [8.563, 4.352, 5.146], [6.329, 9.362, 14.29], [5.712, 1.647, 7.53], [3.852, 6.494, 12.233], [5.797, 2.002, 5.959], [6.813, 8.329, 11.931], [2.737, 7.598, 7.759], [9.898, 2.016, 5.45], [8.231, 3.126, 22.094], [9.705, 10.125, 23.479], [4.111, 10.023, 17.913], [9.706, 3.125, 23.479], [1.867, 8.375, 22.376], [6.792, 8.387, 20.236], [0.5, 4.873, 23.847], [2.98, 6.625, 22.091], [1.682, 4.878, 20.356], [5.701, 6.627, 21.897], [8.559, 1.376, 23.908], [3.308, 4.875, 23.905], [8.229, 6.628, 22.095], [2.256, 8.374, 16.146], [5.617, 3.113, 19.703], [2.806, 8.357, 18.114], [0.5, 8.376, 23.85], [6.756, 6.712, 18.244], [5.7, 10.125, 21.898], [5.375, 10.085, 19.724], [1.949, 3.248, 18.126], [0.547, 6.409, 19.669], [0.454, 3.124, 21.891], [5.748, 1.375, 23.854], [2.982, 3.125, 22.091], [8.56, 8.377, 23.908], [4.454, 3.124, 23.481], [4.428, 1.381, 19.784], [7.118, 1.376, 22.383], [3.307, 1.376, 23.904], [4.186, 8.403, 19.928], [7.192, 0.452, 12.204], [7.119, 4.876, 22.381], [7.801, 4.934, 16.523], [5.368, 6.729, 19.747], [0.54, 10.337, 19.753], [0.451, 10.124, 21.892], [6.9, 4.926, 20.218], [0.452, 6.626, 21.892], [8.561, 4.878, 23.907], [8.001, 8.39, 18.432], [7.116, 8.377, 22.384], [1.87, 4.874, 22.376], [1.806, 1.406, 20.253], [3.439, 4.892, 17.737], [3.136, 1.449, 18.074], [9.944, 4.525, 19.056], [4.451, 10.125, 23.482], [8.654, 1.386, 16.75], [7.281, 3.068, 18.456], [4.427, 4.905, 19.582], [8.079, 5.058, 18.464], [1.868, 1.376, 22.375], [9.705, 6.626, 23.479], [1.372, 8.362, 19.938], [5.749, 4.874, 23.852], [9.896, 1.666, 19.524], [4.452, 6.624, 23.482], [5.704, 3.124, 21.897], [8.18, 1.15, 18.646], [9.214, 6.891, 19.064], [6.786, 10.117, 18.22], [3.307, 8.375, 23.903], [4.24, 6.889, 17.885], [0.5, 1.376, 23.847], [6.886, 1.315, 20.281], [1.776, 6.362, 18.122], [9.248, 9.807, 19.096], [0.752, 3.167, 19.748], [2.979, 10.126, 22.092], [8.228, 10.126, 22.095], [5.748, 8.375, 23.856], [0.127, 8.326, 16.318], [4.595, 3.045, 17.9], [2.989, 1.631, 16.141], [3.705, 4.138, 13.534], [4.186, 4.956, 15.929], [8.516, 8.249, 16.516], [4.687, 2.08, 12.613], [3.858, 10.18, 15.069], [1.784, 7.682, 13.041], [2.774, 0.782, 11.36], [0.361, 1.836, 15.477], [8.1, 10.244, 15.364], [1.58, 10.391, 18.093], [6.224, 6.842, 15.724], [6.701, 2.843, 15.85]]}, "structure_after_r2SCAN": {"cell_angstrom": [10.5, 10.5, 29.0], "elements": "O O O Si O Si Si Si Si O O O Si O O Si O O Si O Si O O Si O Si O Si O Si O O O O O Si O O Si O Si O O O O O O Si O O O O O O O Si O Si Si Si Si O Si O O O O O Si O O O O Hf O Hf Hf O O O O O O O O O Hf Hf O O O Hf O Hf O O O O Hf O Hf O O O Hf O Hf Hf O O O O Hf Hf Hf O Hf Hf O Hf O O O Hf Hf Hf O O O Hf O Hf O O O O O O O O Hf O O O Ag O O Ba O O O Ba Ba O Ba Ag O Ba Ba", "tags": "101001111001011111000011000010001111110101010010000100011110101101010100221221221222211121211122222122112111212212211112111122121221112121111222111111111111111", "positions_angstrom": [[3.212, 5.567, 9.72], [8.64, 5.703, 7.372], [2.064, 9.787, 9.02], [5.654, 4.928, 6.563], [6.681, 10.021, 8.672], [5.36, 0.388, 8.504], [0.766, 4.085, 11.954], [4.106, 6.641, 10.577], [1.828, 4.941, 9.107], [6.353, 4.644, 8.009], [8.553, 8.902, 7.254], [1.111, 4.245, 10.367], [1.719, 0.686, 8.354], [9.078, 1.895, 10.807], [7.719, 6.024, 11.655], [10.078, 0.737, 10.269], [4.385, 9.683, 7.972], [0.222, 10.588, 11.627], [2.967, 1.622, 5.784], [2.766, 3.223, 5.473], [8.082, 9.222, 8.752], [2.188, 3.916, 7.842], [7.909, 7.833, 9.588], [1.444, 0.914, 12.333], [8.873, 7.211, 5.225], [7.969, 4.474, 8.219], [9.904, 9.843, 5.213], [2.728, 4.519, 6.427], [9.681, 4.413, 12.097], [0.227, 0.651, 5.754], [0.451, 7.987, 6.595], [4.494, 1.259, 5.291], [7.301, 3.368, 11.88], [9.237, 10.109, 9.481], [8.445, 4.48, 9.723], [3.264, 8.773, 8.699], [0.845, 1.463, 9.512], [5.682, 6.561, 10.138], [8.563, 2.838, 5.831], [1.698, 0.406, 13.82], [8.208, 5.837, 5.802], [4.824, 1.031, 9.881], [2.876, 1.287, 7.378], [8.63, 1.936, 13.555], [8.455, 3.114, 7.445], [5.592, 3.574, 5.697], [1.082, 2.537, 12.421], [9.53, 8.482, 6.041], [0.432, 0.506, 7.37], [6.58, 5.996, 5.754], [1.726, 0.815, 5.092], [3.656, 8.138, 10.121], [4.114, 5.325, 6.688], [0.811, 6.047, 8.381], [7.326, 1.817, 5.416], [7.012, 7.21, 10.78], [4.822, 9.964, 12.058], [4.321, 0.912, 11.427], [6.385, 9.778, 12.498], [1.43, 6.865, 7.129], [8.042, 1.879, 12.073], [1.761, 5.754, 5.978], [8.284, 4.546, 11.316], [1.538, 5.001, 13.014], [8.563, 4.352, 5.146], [6.482, 9.709, 14.082], [5.712, 1.647, 7.53], [4.005, 6.458, 12.154], [5.797, 2.002, 5.959], [6.838, 8.345, 11.909], [2.737, 7.598, 7.759], [9.898, 2.016, 5.45], [8.728, 3.994, 21.639], [10.202, 10.992, 23.023], [4.458, 10.861, 17.585], [10.204, 3.993, 23.023], [2.365, 9.242, 21.92], [7.3, 9.241, 19.771], [0.998, 5.741, 23.391], [3.478, 7.492, 21.636], [2.139, 5.714, 19.9], [6.199, 7.494, 21.442], [9.057, 2.244, 23.452], [3.806, 5.743, 23.45], [8.726, 7.496, 21.64], [2.746, 9.083, 15.911], [6.074, 3.999, 19.255], [3.335, 9.082, 17.81], [0.997, 9.243, 23.394], [7.224, 7.524, 17.753], [6.198, 10.993, 21.442], [5.841, 10.937, 19.297], [2.343, 4.072, 17.663], [0.954, 7.25, 19.254], [0.951, 3.992, 21.435], [6.246, 2.242, 23.399], [3.48, 3.993, 21.635], [9.057, 9.245, 23.452], [4.952, 3.992, 23.026], [4.914, 2.271, 19.29], [7.615, 2.244, 21.927], [3.804, 2.244, 23.449], [4.708, 9.208, 19.539], [7.186, 0.518, 11.828], [7.617, 5.744, 21.926], [8.315, 5.682, 16.054], [5.893, 7.52, 19.323], [1.002, 11.224, 19.254], [0.949, 10.992, 21.436], [7.39, 5.81, 19.764], [0.949, 7.493, 21.437], [9.058, 5.745, 23.451], [8.435, 9.234, 17.942], [7.613, 9.244, 21.929], [2.367, 5.741, 21.92], [2.299, 2.271, 19.792], [3.762, 5.726, 17.369], [3.607, 2.334, 17.635], [10.401, 5.391, 18.636], [4.949, 10.992, 23.026], [9.169, 2.294, 16.402], [7.724, 3.92, 18.03], [4.877, 5.745, 19.234], [8.553, 5.891, 17.977], [2.366, 2.243, 21.919], [10.202, 7.493, 23.023], [1.848, 9.247, 19.456], [6.246, 5.742, 23.396], [10.312, 2.505, 19.234], [4.95, 7.491, 23.026], [6.201, 3.992, 21.441], [8.644, 1.986, 18.248], [9.664, 7.751, 18.583], [7.219, 10.982, 17.772], [3.804, 9.243, 23.448], [4.719, 7.655, 17.509], [0.997, 2.244, 23.391], [7.339, 2.167, 19.85], [2.201, 7.174, 17.741], [9.733, 10.645, 18.561], [1.184, 4.009, 19.322], [3.477, 10.993, 21.636], [8.726, 10.994, 21.639], [6.245, 9.243, 23.401], [0.593, 9.374, 16.001], [5.026, 4.002, 17.432], [3.59, 2.522, 15.668], [3.954, 4.16, 13.438], [4.043, 5.967, 15.433], [8.95, 9.01, 16.041], [4.746, 2.021, 12.474], [4.205, 10.852, 14.76], [2.342, 7.453, 13.858], [2.717, 0.758, 11.353], [0.882, 2.554, 15.278], [8.832, 10.678, 14.725], [1.884, 11.524, 17.525], [6.586, 7.409, 15.231], [7.298, 3.486, 15.37]]}, "run_times": ["melt and quench of 2 cells with the learned potential PET-MAD, 64 runs (159 atoms): 2,078 to 5,082 s each on 4 vCPUs (AMD EPYC, Intel Xeon).", "r²SCAN relaxation, 126 runs (159 atoms): 127 to 819 s each on 16 vCPUs (AMD EPYC, Intel Xeon).", "HSE06 single point, 4 runs (159 atoms): 568 to 1,014 s each on 16 vCPUs (AMD EPYC, Intel Xeon)."]}